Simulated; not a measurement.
{"material": "amorphous SiO₂/largely crystalline HfO₂ with an oxide layer of 75% Tc and 25% Na", "family": "dipole layers between amorphous silica and largely crystalline hafnia", "design": {"dopant": "Na", "codopant": "Tc", "share": 75}, "added_cations_1e14_per_cm2": {"Na": 1.81, "Tc": 5.44}, "method": "Learned potentials made this structure. NEP89 quenched the two films, and PET-MAD relaxed them, and then, with every mass set to 25 u, melted the middle of the stack at 5000 K, held it at 3200 K for 4.5 ps, cooled it to 1400 K in 9 ps and then to 100 K, and relaxed it. r²SCAN at 500 eV (PAW, Γ point, dipole correction) then relaxed it for up to 12 steps, towards 0.12 eV/Å. Atoms tagged 0 stayed where the potentials put them, and those tagged 2 moved as one body. The undoped stacks' and crystalline oxides' values were calculated beforehand in the DFT code, with the same PAW files. A threshold shift is the vacuum step of a blank, which is the same stack with a layer of HfO₂, less this stack's. In trials with Tc alone, no chain of bonds joined the silica to the hafnia in 8 of 11 cells. The shift of such a cell is that of two separate faces with the oxide between them, and not of a bonded gate stack.", "check_against_measurements": "This method missed its check: for six elements, differences between mean shifts were 0.32 V off, where 0.25 was allowed and predicting no change gives 0.44. That supports a large change's direction, and not its size. The other quantities are unchecked. No measured shift was compared for Na. No measured shift was compared for Tc.", "limits": "There is no silicon channel, gate metal or fixed charge, and the layer was put at the interface by hand. The potentials have no explicit long-range electrostatics. PET-MAD's energies favour large dipoles more than r²SCAN's do, so it probably exaggerates differences between layers. The slab's free faces can set its gap. The melt's height is fixed by an assumed volume for each oxide, which the added thickness mostly repeats.", "note": "This is one small glass. Its step scatters from glass to glass by 0.6 to 1.2 V, depending on the layer, so only the mean of many is a prediction. A state's shares are as the DFT code divides it among the atoms, and another division would give other shares.", "zero_of_the_shifts": "The blank only adds HfO₂ to HfO₂, which should shift nothing, yet its vacuum step lies 0.26 ± 0.05 V from that of the stack with no layer, for an unknown cause. So the zero of these shifts is unsure by about that much, and those from the blank were mostly more negative than the measured ones.", "r2SCAN": {"vacuum_step_hafnia_less_silica_eV": -0.578, "slab_gap_eV": 0.897, "highest_filled_state_shares": {"Si": 0.0, "O": 0.96, "Hf": 0.04, "Tc": 0.0, "Na": 0.0}, "lowest_empty_state_shares": {"Si": 0.0, "O": 0.5, "Hf": 0.02, "Tc": 0.48, "Na": 0.0}, "threshold_shift_V": -0.966, "largest_force_left_eV_per_angstrom": 0.088, "dopants": {"Na": {"effective_coordination_number": 4.91, "oxygen_bond_angstrom": 2.364, "share_of_its_oxygens_on_Si": 0.0, "share_of_its_oxygens_on_Hf": 0.45}, "Tc": {"effective_coordination_number": 3.93, "oxygen_bond_angstrom": 1.724, "share_of_its_oxygens_on_Si": 0.0, "share_of_its_oxygens_on_Hf": 0.42}}, "Si_O_Si_bridges": 48, "oxygens_on_one_Si": 0, "O_O_bonds": 0}, "structure_from_the_learned_potentials": {"cell_angstrom": [10.5, 10.5, 31.0], "elements": "Si O Si Si Si O O O O Si O O Si O O O O O Si O O Si O O Si Si O Si O Si O O O O Si O O Si O Si O O O Si Si O Si Si Si O Si O O O Si O O O O O O O O Si O O O O O Si O O Hf O Hf O O O O O O Hf O O O Hf Hf O Hf O O Hf Hf Hf O O Hf O Hf O O Hf Hf Hf O Hf O O O Hf O O Hf Hf Hf O O O O O O Hf O O Hf O O O O O O O O O O Hf O O Hf Hf O O O O O O O O O O Tc O Na O O O O O O O O Tc O Tc Tc Tc Tc O O O O Na O O", "tags": "000010011100010000011100110110011101101110000110110000111001101111001000221212122212212122222111211121122122221122122121122111222221111112111111111111111111111111111111111111", "positions_angstrom": [[8.664, 9.329, 6.078], [10.185, 8.838, 6.017], [7.684, 6.596, 5.931], [7.259, 2.282, 8.357], [7.86, 8.841, 11.472], [2.057, 10.131, 5.999], [5.978, 1.662, 7.563], [2.679, 5.502, 11.087], [4.433, 7.364, 11.767], [2.797, 2.382, 8.916], [9.453, 3.037, 5.084], [3.985, 9.291, 7.474], [4.941, 5.082, 6.104], [10.117, 10.407, 9.265], [10.035, 4.465, 7.333], [1.264, 8.725, 8.063], [8.048, 9.364, 7.598], [1.68, 3.224, 8.13], [7.469, 8.053, 8.398], [3.638, 9.742, 12.429], [3.577, 7.296, 9.31], [2.053, 9.908, 12.052], [6.226, 5.941, 5.588], [8.746, 0.332, 5.468], [5.27, 4.351, 9.013], [3.939, 6.364, 10.604], [8.416, 2.32, 7.242], [9.154, 0.763, 10.265], [4.173, 3.178, 9.144], [5.539, 1.998, 6.017], [4.389, 0.881, 5.747], [0.36, 6.166, 12.158], [0.086, 7.991, 10.3], [7.859, 1.411, 9.563], [3.386, 0.126, 6.788], [2.222, 2.039, 10.368], [0.5, 4.908, 9.795], [2.026, 5.938, 5.952], [8.558, 10.297, 11.405], [4.832, 8.933, 11.643], [6.76, 3.712, 8.936], [6.88, 1.986, 5.095], [7.811, 8.13, 5.33], [4.512, 8.522, 8.775], [0.859, 4.606, 8.247], [10.087, 1.889, 10.949], [1.093, 2.11, 11.51], [1.22, 8.806, 6.441], [1.145, 5.049, 11.288], [5.156, 5.346, 10.274], [9.922, 4.499, 5.704], [8.8, 5.603, 5.309], [1.813, 5.718, 7.552], [5.887, 7.891, 8.257], [10.48, 7.719, 11.908], [1.09, 3.629, 12.089], [6.384, 9.035, 12.144], [4.932, 5.23, 7.708], [3.539, 5.602, 5.486], [1.926, 9.789, 10.422], [1.5, 0.883, 12.519], [0.9, 5.006, 5.188], [4.819, 9.442, 10.086], [0.725, 9.233, 9.478], [7.776, 8.179, 9.978], [8.922, 7.949, 12.339], [4.967, 3.49, 5.793], [1.839, 7.519, 5.699], [1.058, 8.732, 12.635], [8.409, 1.913, 5.67], [7.998, 6.759, 7.546], [3.024, 1.074, 8.032], [6.2, 5.2, 24.39], [7.312, 3.45, 24.099], [2.807, 10.493, 21.743], [10.033, 10.448, 23.902], [1.861, 8.914, 16.115], [7.642, 1.701, 25.913], [3.794, 1.714, 18.697], [4.833, 1.698, 25.865], [10.032, 3.443, 23.898], [3.536, 10.447, 25.489], [1.141, 8.502, 22.124], [2.063, 10.447, 24.096], [7.313, 10.452, 24.1], [10.382, 8.884, 20.615], [0.948, 1.697, 24.379], [6.469, 3.686, 20.268], [0.95, 8.697, 24.381], [2.391, 8.698, 25.911], [2.391, 1.7, 25.905], [8.788, 3.447, 25.486], [0.95, 5.196, 24.38], [2.729, 3.36, 21.945], [9.302, 3.44, 20.315], [6.583, 1.685, 22.307], [6.201, 8.702, 24.388], [0.596, 3.075, 15.77], [7.952, 6.993, 21.874], [10.324, 7.063, 16.329], [4.784, 10.45, 23.906], [2.637, 6.872, 21.918], [5.294, 5.328, 20.728], [8.787, 10.45, 25.488], [7.644, 5.198, 25.916], [7.82, 3.38, 21.824], [10.085, 1.698, 25.858], [4.834, 5.199, 25.864], [2.062, 6.947, 24.098], [6.197, 1.701, 24.389], [6.238, 1.255, 19.702], [3.753, 1.738, 21.746], [3.536, 6.946, 25.49], [3.534, 3.447, 25.489], [7.726, 0.052, 21.781], [10.03, 6.946, 23.898], [4.834, 8.697, 25.861], [3.929, 10.071, 20.131], [2.391, 5.197, 25.91], [9.509, 7.012, 20.356], [1.223, 1.792, 22.261], [8.79, 6.948, 25.489], [7.644, 8.704, 25.915], [8.867, 5.196, 22.03], [10.422, 5.163, 20.662], [6.63, 6.886, 20.382], [4.783, 6.948, 23.905], [10.086, 5.196, 25.855], [4.783, 3.448, 23.906], [2.063, 3.449, 24.093], [10.086, 8.693, 25.857], [2.395, 6.532, 17.427], [8.704, 9.28, 17.7], [0.282, 1.874, 18.278], [8.895, 8.846, 22.008], [0.002, 1.762, 20.586], [2.917, 3.798, 17.124], [7.312, 6.951, 24.105], [2.226, 4.876, 18.812], [5.111, 8.595, 20.619], [1.246, 0.03, 20.394], [6.4, 8.811, 22.249], [1.159, 5.205, 22.322], [5.855, 2.971, 17.642], [8.794, 3.694, 16.745], [3.733, 5.131, 22.107], [6.972, 9.522, 19.897], [9.009, 1.65, 21.99], [3.027, 3.189, 14.372], [6.288, 10.286, 17.311], [1.17, 7.737, 17.097], [8.2, 1.491, 18.056], [2.466, 10.483, 18.339], [3.658, 8.661, 22.162], [5.021, 5.538, 18.3], [0.326, 4.974, 18.549], [3.967, 3.886, 19.903], [4.929, 8.317, 18.298], [0.726, 8.525, 18.593], [1.471, 3.486, 20.312], [6.471, 5.197, 22.34], [7.576, 10.318, 18.379], [1.704, 6.305, 20.186], [2.307, 2.778, 15.826], [5.43, 6.944, 17.359], [5.22, 2.528, 19.12], [9.573, 2.204, 17.007], [2.59, 1.145, 16.178], [7.115, 6.986, 17.102], [4.669, 6.921, 15.861], [9.205, 0.082, 20.105], [8.877, 5.766, 17.733], [9.473, 1.067, 15.771], [4.06, 6.926, 20.393]]}, "structure_after_r2SCAN": {"cell_angstrom": [10.5, 10.5, 31.0], "elements": "Si O Si Si Si O O O O Si O O Si O O O O O Si O O Si O O Si Si O Si O Si O O O O Si O O Si O Si O O O Si Si O Si Si Si O Si O O O Si O O O O O O O O Si O O O O O Si O O Hf O Hf O O O O O O Hf O O O Hf Hf O Hf O O Hf Hf Hf O O Hf O Hf O O Hf Hf Hf O Hf O O O Hf O O Hf Hf Hf O O O O O O Hf O O Hf O O O O O O O O O O Hf O O Hf Hf O O O O O O O O O O Tc O Na O O O O O O O O Tc O Tc Tc Tc Tc O O O O Na O O", "tags": "000010011100010000011100110110011101101110000110110000111001101111001000221212122212212122222111211121122122221122122121122111222221111112111111111111111111111111111111111111", "positions_angstrom": [[8.664, 9.329, 6.078], [10.185, 8.838, 6.017], [7.684, 6.596, 5.931], [7.259, 2.282, 8.357], [7.864, 8.837, 11.47], [2.057, 10.131, 5.999], [5.978, 1.662, 7.563], [2.671, 5.51, 11.073], [4.426, 7.369, 11.761], [2.8, 2.383, 8.913], [9.453, 3.037, 5.084], [3.985, 9.291, 7.474], [4.941, 5.082, 6.104], [10.116, 10.403, 9.26], [10.035, 4.465, 7.333], [1.264, 8.725, 8.063], [8.048, 9.364, 7.598], [1.68, 3.224, 8.13], [7.469, 8.053, 8.398], [3.642, 9.745, 12.425], [3.575, 7.299, 9.307], [2.059, 9.91, 12.044], [6.226, 5.941, 5.588], [8.746, 0.332, 5.468], [5.27, 4.351, 9.012], [3.938, 6.366, 10.6], [8.416, 2.32, 7.242], [9.156, 0.76, 10.26], [4.175, 3.178, 9.142], [5.539, 1.998, 6.017], [4.389, 0.881, 5.747], [0.364, 6.167, 12.161], [0.088, 7.99, 10.301], [7.858, 1.407, 9.56], [3.386, 0.126, 6.788], [2.223, 2.032, 10.359], [0.489, 4.914, 9.79], [2.026, 5.938, 5.952], [8.566, 10.29, 11.4], [4.834, 8.935, 11.642], [6.76, 3.713, 8.932], [6.88, 1.986, 5.095], [7.811, 8.13, 5.33], [4.512, 8.522, 8.775], [0.859, 4.606, 8.247], [10.089, 1.882, 10.944], [1.095, 2.11, 11.499], [1.22, 8.806, 6.441], [1.141, 5.053, 11.278], [5.154, 5.348, 10.272], [9.922, 4.499, 5.704], [8.8, 5.603, 5.309], [1.813, 5.718, 7.552], [5.887, 7.891, 8.257], [10.482, 7.72, 11.908], [1.091, 3.632, 12.066], [6.387, 9.029, 12.141], [4.932, 5.23, 7.708], [3.539, 5.602, 5.486], [1.93, 9.785, 10.418], [1.518, 0.887, 12.506], [0.9, 5.006, 5.188], [4.819, 9.442, 10.086], [0.726, 9.232, 9.478], [7.778, 8.175, 9.978], [8.922, 7.942, 12.34], [4.967, 3.49, 5.793], [1.839, 7.519, 5.699], [1.06, 8.737, 12.626], [8.409, 1.913, 5.67], [7.998, 6.759, 7.546], [3.024, 1.074, 8.032], [6.157, 5.272, 23.694], [7.269, 3.522, 23.403], [2.831, 10.518, 21.074], [9.99, 10.52, 23.206], [2.222, 9.094, 15.627], [7.599, 1.773, 25.217], [4.156, 1.658, 18.06], [4.79, 1.77, 25.169], [9.989, 3.515, 23.202], [3.493, 10.519, 24.792], [1.159, 8.568, 21.416], [2.021, 10.519, 23.4], [7.27, 10.524, 23.404], [10.403, 8.967, 19.925], [0.905, 1.769, 23.683], [6.616, 3.764, 19.598], [0.907, 8.77, 23.685], [2.348, 8.77, 25.215], [2.348, 1.772, 25.208], [8.745, 3.52, 24.79], [0.907, 5.268, 23.684], [2.75, 3.396, 21.329], [9.394, 3.514, 19.651], [6.591, 1.804, 21.625], [6.158, 8.774, 23.692], [1.121, 2.735, 14.866], [7.993, 7.103, 21.21], [10.682, 7.231, 15.475], [4.741, 10.522, 23.209], [2.663, 6.904, 21.222], [5.357, 5.376, 20.018], [8.744, 10.522, 24.792], [7.601, 5.271, 25.22], [7.91, 3.464, 21.199], [10.042, 1.77, 25.162], [4.791, 5.271, 25.168], [2.019, 7.02, 23.402], [6.154, 1.773, 23.693], [6.666, 1.318, 19.043], [3.75, 1.771, 21.12], [3.493, 7.019, 24.794], [3.491, 3.52, 24.792], [7.654, 0.189, 21.015], [9.988, 7.018, 23.202], [4.791, 8.769, 25.165], [3.982, 10.14, 19.462], [2.348, 5.269, 25.214], [9.558, 7.114, 19.699], [1.205, 1.876, 21.573], [8.747, 7.02, 24.793], [7.601, 8.776, 25.219], [8.898, 5.297, 21.325], [10.443, 5.268, 19.94], [6.678, 6.96, 19.731], [4.74, 7.02, 23.209], [10.043, 5.268, 25.158], [4.74, 3.52, 23.21], [2.02, 3.521, 23.397], [10.043, 8.765, 25.161], [2.591, 6.621, 16.826], [8.811, 9.26, 16.989], [0.551, 1.868, 17.46], [8.899, 9.009, 21.25], [0.06, 1.848, 19.891], [3.073, 3.889, 16.458], [7.269, 7.023, 23.409], [2.285, 4.887, 18.143], [5.131, 8.622, 19.912], [1.27, 0.102, 19.702], [6.404, 8.915, 21.54], [1.162, 5.266, 21.62], [6.097, 3.046, 16.961], [9.329, 3.5, 15.584], [3.756, 5.16, 21.349], [7.054, 9.461, 19.147], [9.034, 1.675, 21.254], [3.608, 3.3, 13.728], [6.449, 10.411, 16.679], [1.425, 7.852, 16.439], [8.421, 1.525, 17.107], [2.602, 10.611, 17.652], [3.683, 8.687, 21.451], [5.27, 5.606, 17.624], [0.407, 5.009, 17.801], [4.168, 3.878, 19.114], [5.129, 8.371, 17.6], [0.813, 8.546, 17.916], [1.575, 3.529, 19.612], [6.486, 5.253, 21.656], [7.743, 10.311, 17.735], [1.741, 6.341, 19.486], [2.821, 2.775, 15.112], [5.678, 6.998, 16.684], [5.516, 2.57, 18.446], [9.868, 1.998, 16.163], [3.351, 1.23, 15.54], [7.372, 7.021, 16.463], [4.934, 6.96, 15.179], [9.214, 0.2, 19.254], [9.218, 5.648, 16.408], [9.972, 0.779, 15.017], [4.092, 6.956, 19.671]]}, "run_times": ["melt and quench of 2 cells with the learned potential PET-MAD, 64 runs (174 atoms): 2,402 to 5,936 s each on 4 vCPUs (AMD EPYC, Intel Xeon).", "r²SCAN relaxation, 128 runs (174 atoms): 200 to 1,229 s each on 16 vCPUs (AMD EPYC, Intel Xeon).", "HSE06 single point, 3 runs (174 atoms): 1,116 to 1,695 s each on 16 vCPUs (Intel Xeon)."]}